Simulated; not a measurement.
{"formula": "AlWO4", "space_group": "Cmmm", "property": "band gap and magnetic moments under pressure", "method": {"name": "r²SCAN+U (U = 3 eV on W), from cells of slightly less and more volume with the shape and atoms relaxed, at 0 K", "program": "dft", "known_error": "In our tests of r²SCAN on nine mostly stiff crystals without moments, the gap's dE/d ln V was on average 1.0 eV from the measured one and its dE/dP 7 meV per GPa, though a soft crystal's error per GPa can be many times that, and those tests say nothing of a magnet's slopes."}, "notes": ["The slopes leave out spin–orbit coupling, which can change them.", "The remaining notes are on the crystal's structure and ground state.", "A measured crystal that otherwise matches it is reported with a distortion to a lower symmetry, which the calculated one lacks.", "The gap in r²SCAN+U may be too narrow, but a U on Mo or W can also open a gap in a crystal that is really a metal.", "The magnetic orders were compared without spin–orbit coupling, which is strong on W, and can change which is lowest.", "r²SCAN+U can choose the wrong magnetic order, or give one to a crystal that really has none.", "A U can give moments to a compound with one d electron that really has none, as it does the metal SrVO₃, and VO₂, whose ions really pair."], "caution": "Some of these results are doubtful; see the notes after them.", "structure": {"cell": {"a": 6.304, "b": 6.467, "c": 2.961}, "sites": [["Al", "2a", 0, 0, 0], ["W", "2c", 0.5, 0, 0.5], ["O", "4h", 0.1973, 0, 0.5], ["O", "4i", 0, 0.2906, 0]], "relaxed_in": "r²SCAN+U (U = 3 eV on W)", "starting_structure": "a calculated one from the Materials Project"}, "values": {"gap_slope_with_pressure_meV_per_GPa": -11.3, "gap_slope_with_log_volume_eV": 2.81, "least_direct_gap_slope_with_log_volume_eV": 0.9, "log_moment_slope_with_log_volume": 1.01, "hydrostatic_bulk_modulus_GPa": 248}, "ground_state": {"method": "r²SCAN+U", "program": "dft", "energy_above_hull_meV_per_atom": 7, "band_gap_eV": 2.06, "band_gap_with_spin_orbit_eV": 2.0, "magnetic_order": "antiferromagnetic"}, "notes_on_the_results": {"notes": ["With 2% less and more volume (steps of 0.02 in ln V), and the shape and atoms relaxed, in the same magnetic order, the pressure changes by +5.17 and −4.76 GPa, which is a bulk modulus of 248 GPa. Each 1% of volume changes a by 0.29%, b by 0.29% and c by 0.42%.", "The r²SCAN+U gap changes by −58 meV when squeezed and by +54 meV when stretched, so dE/d ln V is 2.81 eV and dE/dP is −11.3 meV per GPa.", "The least direct gap changes by −18 meV when squeezed and by +18 meV when stretched, so its dE/d ln V is 0.90 eV and its dE/dP is −3.6 meV per GPa.", "The integral of the spin density's size, which is 0.16 μB per atom, changes by −2.11% when squeezed and by +1.92% when stretched, so d ln m/d ln V is 1.01.", "A slope of under 1 eV in the volume is within the method's error, so even its sign is unsure.", "The remaining notes are on the crystal's structure and ground state.", "The crystal lies 7 meV per atom above another structure of this formula, a measured one (COD 1544388) in space group C2/m.", "Two compounds that might be among its lowest competing phases, W₈O₂₁ (from the Materials Project, space group Pbam, with 116 atoms in its primitive cell) and W₂₅O₇₃ (from the Materials Project, space group P2/c, with 196 atoms in its primitive cell), went uncalculated, so the energy above the hull may be too low.", "A U works against bonds between atoms of Mo or W, and favours moments in their place: in our tests with r²SCAN, it removed the pairs of MoO₂'s measured structure, and took the real La₂Mo₂O₇ from 9 to 67 meV per atom above the hull. Here such atoms have moments and lie near enough to bond, so those moments, the structure and any gap may be false, and the crystal may seem more stable than it is."]}, "run_times": {"this_property": ["r²SCAN+U relaxation in a fixed cell, 6 runs (12 atoms, 7×7×7 k-mesh, spin-polarised): from 14 s (3 steps) to 53 s (5 steps) on 16 vCPUs, summing to 3.0 min.", "r²SCAN+U single point with band energies, 3 runs (12 atoms, 7×7×7 k-mesh, bands at 54 k-points, spin-polarised): 13 to 14 s each on 16 vCPUs (AMD EPYC), summing to 40 s.", "Together these used 58 vCPU-minutes."]}}